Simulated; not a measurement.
{"formula": "CaGeTe2", "space_group": "R-3m", "property": "refractive index and optical absorption", "method": {"name": "r²SCAN+rVV10 by independent particles, moved to HSE06's gap, without excitons, local fields, phonons or spin–orbit coupling", "program": "dft", "known_error": "In our tests on 54 crystals with direct gaps over 1.2 eV, it missed the refractive index measured below the gap by 3% on average, while Abbe numbers were about a quarter too high, and absorption near the edge was often only half the measured."}, "notes": ["If p, d or f levels of Te form a band edge, spin–orbit coupling mixes them, which can shrink the spread between polarisations.", "The onsets share the error of HSE06's gap. In our tests on 150 semiconductors to which it gave 1 to 4 eV, HSE06 missed the measured gap by 0.3 eV on average, and was up to about 1 eV too narrow in ionic ones.", "Coordinates of k are in the reciprocal axes of the conventional cell.", "The remaining notes are on the crystal's structure and ground state.", "The gap in r²SCAN+rVV10 is typically 20 to 30% too narrow, by our tests.", "With spin–orbit coupling a gap in r²SCAN+rVV10 is usually too narrow, so it needn't be nearer the real one than the gap without."], "caution": "Some of these results are doubtful; see the notes after them.", "structure": {"cell": {"a": 4.345, "c": 21.612}, "sites": [["Ca", "3a", 0, 0, 0], ["Ge", "3b", 0, 0, 0.5], ["Te", "6c", 0, 0, 0.2446]], "relaxed_in": "r²SCAN+rVV10", "starting_structure": "a calculated one from the Alexandria database"}, "values": {"refractive_index_at_long_wavelengths": 3.45, "electronic_permittivity": 11.9, "refractive_index_at_589_nm": 4.5, "refractive_index_at_589_nm_by_polarisation": {"across c": 4.73, "along c": 4.0}, "birefringence_at_long_wavelengths": 0.19, "birefringence_at_589_nm": 0.726, "abbe_number": null, "onset_of_direct_absorption_at_1_per_μm_eV": 2.1, "onset_above_band_gap_eV": 0.01, "onset_of_direct_absorption_at_10_per_μm_eV": 2.27, "direct_absorption_at_589_nm_per_μm": 1.3, "efficiency_of_an_ideal_solar_cell_0.5_μm_thick_by_direct_absorption_percent": 20.6}, "ground_state": {"method": "r²SCAN+rVV10", "program": "dft", "energy_above_hull_meV_per_atom": 101, "magnetic_order": "none"}, "notes_on_the_results": {"notes": ["Every transition is moved up by 0.34 eV, which makes the least direct gap 2.08 eV, as in HSE06. That is also its band gap.", "The transition across r²SCAN+rVV10's least direct gap, at the zone-boundary point k = (0, 0, 1.5), is allowed: its Kane energy 2|p|²/m is 6.48 eV, as a mean over polarisations (9.7 across c and 0.00 along c). That is summed over the 2 transitions within about 0.03 eV of the lowest.", "Some polarisation reaches 1 per μm at 2.09 eV, and at 2.18 eV all of them do, a spread of 0.09 eV. By axis, it is first reached at 2.09 eV across c and 2.18 eV along c.", "Up to 9 eV, the mean ε₂, smoothed by 0.1 eV, has a peak of 33 at 3.8 eV.", "Light of 589 nm lies above the direct gap, so the index there is the real part of a complex one, which we haven't tested and which can change fast with the wavelength. The mean index rises by 0.6351 from 656 to 486 nm, for an Abbe number of 5.5, which doesn't count, since the crystal absorbs at or near those wavelengths.", "Sunlight (AM1.5G) offers 12.8 mA/cm² above the band gap of 2.08 eV, of which a film 500 nm thick on a mirror, with no reflection at its front, absorbs 12.5. With only the radiative loss of a perfect absorber with that gap, a film's efficiency would be 20.6%.", "Spin–orbit coupling, which is left out, narrows the least direct gap by 0.22 eV, and may move the onsets by as much. The absorption at 589 nm could then be much stronger.", "The remaining notes are on the crystal's structure and ground state.", "Another structure of this formula, one from Alexandria in space group Pm, lies 54 meV per atom below the crystal."]}, "run_times": {"this_property": ["HSE06 single point with band energies (4 atoms, 108 k-points, bands at 3 k-points): 24 s on 16 vCPUs (Intel Xeon).", "r²SCAN+rVV10 single point with independent-particle optics (4 atoms, 196 k-points, 55 bands, k·p interpolation between the k-points): 35 s on 4 vCPUs (Intel Xeon).", "r²SCAN+rVV10 single point with independent-particle optics (4 atoms, 196 k-points, 1 k-point for the optics, 14 empty bands): 9 s on 4 vCPUs (Intel Xeon).", "Together these used 9.3 vCPU-minutes."]}}